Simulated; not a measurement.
{"material": "amorphous Hf₅₁Ti₂₇Al₂₂ oxide", "family": "amorphous high-κ oxides", "design": {"base": "Hf", "second": "Al", "second_percent": 22, "third": "Ti", "third_percent": 27, "fourth": null, "fourth_percent": 0, "nitrogen": 0}, "nominal_atomic_percent": {"Al": 7.61, "Hf": 17.65, "O": 65.4, "Ti": 9.34}, "method": "One cell of this glass, which learned potentials quenched from the melt and DFT then relaxed. One cell's values scatter about the glass's. Springs kept the hot anions from pairing. So fast a quench leaves more disorder than a real glass has, and the composition may really crystallise or unmix. VASP then calculated the cells in r²SCAN+rVV10 at one k-point, without spin. A cell counts as relaxed if no force is over 0.15 eV/Å. A learned potential proposes how the ions follow a strain or a field, and directions in which it slides are pinned. That can leave one cell's modulus a fifth too high. The moduli are Voigt's averages, an upper bound. Neighbours are counted within 1.32 times the cation's usual distance to its three nearest anions, and their means are over the cations. The mean bond length averages each kind of bond's median. The formation energy is from the elements' crystals and molecules, whose runs had their own cutoff and k-meshes, with no correction. The electrons' responses are plain r²SCAN's. The spectrum is of independent electrons on a finer mesh, with the empty bands raised by HSE06's shift. Tauc's line is fitted where α is 30,000 to 200,000 per cm, and no gap is given where it ends well below the cells' lowest transitions. The index is at 633 nm, from ε∞ in a finite field, with that spectrum's dispersion.", "check_against_measurements": {"summary": "Against measurements on dense films and bulk glasses of oxides and oxynitrides, this method's mean error, and its root-mean-square error in a change, were: density 1% low and 5% (45 cases); Young's modulus 18% low and 21% (29 cases); index 1% high and 3% (34 cases); dielectric constant κ 3% low and 37% (76 cases); Tauc gap 13% low and 23% (31 cases, and 1 with no value). Over amorphous materials of all sorts, they were 1% high and 2% for 50 bond lengths, and 1% high and 13% for 53 coordination numbers. No formation energy or thermal conductivity was compared.", "properties": {"density": {"bar": "met", "least_change_taken_as_resolved": "12%"}, "Young's modulus": {"bar": "missed, with an error in a change of 21% (23% among films), against a bar of 11% and 64% for predicting no change", "least_change_taken_as_resolved": "26%"}, "refractive index": {"bar": "missed, with an error in a change of 4.1% among films, against a bar of 3.5% and 19% for predicting no change", "least_change_taken_as_resolved": "7%"}, "dielectric constant κ": {"bar": "missed, with an error in a change of 37% (45% among films), against a bar of 15% and 90% for predicting no change", "least_change_taken_as_resolved": "57%"}, "Tauc gap": {"bar": "missed, with an error in a change of 23%, against a bar of 9% and 39% for predicting no change", "least_change_taken_as_resolved": "26%"}, "mean bond length": {"bar": "missed, with an error in a change of 2.7% among films, against a bar of 2% and 22% for predicting no change", "least_change_taken_as_resolved": "4%"}, "mean coordination number": {"bar": "missed, with an error in a change of 13% (15% among films), against a bar of 10% and 69% for predicting no change", "least_change_taken_as_resolved": "17%"}}}, "atoms_in_the_cell": {"Al": 8, "Hf": 18, "O": 66, "Ti": 9}, "density_g_per_cm3": 6.579, "youngs_modulus_gpa": 148.983, "mean_coordination": 5.457, "mean_bond_length_angstrom": 2.001, "formation_energy_ev_per_atom": -3.508, "bulk_modulus_gpa": 126.831, "shear_modulus_gpa": 57.116, "failures": [], "structure_from_the_learned_potential": {"cubic_cell_side_angstrom": 10.747, "positions_angstrom": {"Al": [[1.018, 7.276, 6.58], [10.339, 0.337, 0.165], [2.168, 1.784, 0.774], [1.657, 2.215, 8.906], [7.924, 0.088, 9.278], [10.183, 2.597, 6.731], [6.924, 8.477, 0.503], [7.765, 0.939, 6.758]], "Hf": [[0.322, 4.414, 1.065], [1.905, 9.078, 1.715], [10.169, 8.051, 0.027], [10.459, 5.076, 8.807], [3.548, 10.647, 4.429], [8.105, 2.965, 0.503], [5.575, 5.526, 0.074], [7.469, 7.484, 8.389], [9.041, 2.803, 3.672], [5.014, 2.192, 9.241], [3.0, 5.299, 8.72], [7.296, 4.118, 7.761], [1.4, 3.065, 3.856], [4.31, 7.096, 6.276], [6.089, 1.857, 3.911], [8.23, 6.264, 2.216], [8.706, 5.876, 5.461], [3.978, 2.929, 6.338]], "O": [[6.98, 10.121, 6.317], [4.873, 6.7, 4.181], [9.224, 4.959, 7.269], [0.054, 9.9, 1.407], [5.998, 9.528, 1.522], [7.007, 5.656, 9.074], [0.55, 4.838, 3.117], [4.067, 1.189, 7.665], [8.658, 0.952, 10.668], [3.339, 7.348, 8.107], [10.469, 3.4, 5.174], [2.705, 3.34, 7.843], [9.255, 9.731, 4.553], [2.642, 0.361, 1.632], [4.643, 4.807, 1.866], [3.796, 9.115, 2.968], [5.878, 7.565, 10.082], [1.4, 4.725, 10.085], [9.758, 3.052, 1.815], [6.271, 7.031, 1.754], [5.956, 7.726, 7.158], [4.067, 9.416, 5.936], [1.559, 7.442, 2.851], [0.659, 1.693, 10.619], [7.329, 4.827, 1.065], [1.463, 0.583, 8.274], [4.615, 4.213, 9.621], [6.571, 0.781, 8.301], [0.548, 8.899, 6.921], [2.394, 7.15, 5.481], [1.328, 7.869, 0.231], [3.557, 9.189, 0.35], [3.074, 2.092, 10.078], [8.97, 0.11, 7.849], [8.489, 7.683, 6.581], [7.381, 2.362, 2.425], [5.054, 1.057, 5.469], [2.746, 4.673, 4.253], [8.033, 7.237, 4.045], [9.555, 4.077, 10.333], [5.202, 3.544, 4.475], [9.514, 6.944, 9.223], [4.761, 0.792, 2.926], [1.619, 10.043, 4.117], [4.713, 9.583, 8.694], [10.036, 6.158, 1.244], [6.298, 9.185, 4.122], [2.678, 1.895, 4.901], [1.189, 6.008, 7.793], [3.731, 6.387, 10.385], [1.871, 3.087, 1.897], [5.67, 3.064, 7.342], [6.929, 3.031, 9.667], [4.043, 5.175, 6.804], [10.726, 6.536, 5.282], [8.514, 4.749, 3.714], [8.461, 2.537, 7.14], [10.663, 0.905, 6.201], [5.364, 1.03, 0.143], [10.71, 1.47, 3.558], [7.666, 9.144, 9.696], [7.84, 1.591, 4.916], [0.233, 3.095, 8.176], [10.38, 9.806, 9.653], [8.485, 8.095, 1.221], [6.974, 5.217, 6.143]], "Ti": [[7.836, 8.854, 5.211], [0.091, 10.343, 7.856], [5.116, 10.458, 7.192], [4.073, 8.141, 9.661], [4.557, 10.661, 1.22], [0.03, 10.725, 4.62], [4.459, 4.981, 3.575], [5.411, 8.216, 3.005], [1.398, 6.244, 4.079]]}}, "structure_relaxed_by_dft": {"cubic_cell_side_angstrom": 10.745, "positions_angstrom": {"Al": [[1.025, 7.262, 6.581], [10.331, 0.331, 0.168], [2.159, 1.778, 0.777], [1.655, 2.215, 8.907], [7.919, 0.099, 9.272], [10.18, 2.596, 6.728], [6.916, 8.483, 0.503], [7.762, 0.943, 6.749]], "Hf": [[0.323, 4.403, 1.062], [1.918, 9.074, 1.715], [10.173, 8.044, 0.043], [10.453, 5.08, 8.803], [3.556, 10.641, 4.434], [8.1, 2.969, 0.504], [5.591, 5.527, 0.063], [7.481, 7.492, 8.4], [9.037, 2.81, 3.665], [4.996, 2.198, 9.226], [3.004, 5.294, 8.719], [7.288, 4.112, 7.765], [1.397, 3.065, 3.861], [4.315, 7.097, 6.275], [6.089, 1.851, 3.912], [8.228, 6.267, 2.216], [8.695, 5.879, 5.467], [3.974, 2.939, 6.33]], "O": [[6.969, 10.125, 6.314], [4.873, 6.697, 4.189], [9.218, 4.955, 7.264], [0.054, 9.886, 1.405], [5.992, 9.527, 1.533], [7.007, 5.663, 9.07], [0.541, 4.835, 3.117], [4.059, 1.181, 7.657], [8.656, 0.956, 10.662], [3.343, 7.341, 8.1], [10.461, 3.404, 5.172], [2.718, 3.329, 7.861], [9.25, 9.735, 4.566], [2.646, 0.358, 1.632], [4.652, 4.812, 1.867], [3.785, 9.101, 2.978], [5.884, 7.556, 10.085], [1.402, 4.715, 10.08], [9.751, 3.048, 1.813], [6.273, 7.032, 1.758], [5.971, 7.725, 7.149], [4.068, 9.403, 5.942], [1.556, 7.443, 2.86], [0.652, 1.689, 10.617], [7.337, 4.834, 1.061], [1.457, 0.581, 8.275], [4.62, 4.216, 9.612], [6.571, 0.793, 8.298], [0.557, 8.882, 6.928], [2.397, 7.129, 5.481], [1.346, 7.869, 0.23], [3.574, 9.188, 0.36], [3.07, 2.093, 10.085], [8.962, 0.104, 7.838], [8.489, 7.685, 6.577], [7.373, 2.372, 2.425], [5.058, 1.047, 5.465], [2.743, 4.67, 4.247], [8.033, 7.254, 4.043], [9.552, 4.079, 10.329], [5.194, 3.537, 4.476], [9.513, 6.955, 9.215], [4.764, 0.782, 2.923], [1.625, 10.057, 4.123], [4.727, 9.573, 8.701], [10.037, 6.158, 1.244], [6.287, 9.198, 4.124], [2.69, 1.907, 4.898], [1.194, 5.994, 7.79], [3.741, 6.386, 10.378], [1.854, 3.076, 1.901], [5.666, 3.059, 7.336], [6.915, 3.048, 9.668], [4.038, 5.167, 6.796], [10.721, 6.521, 5.295], [8.513, 4.762, 3.71], [8.463, 2.536, 7.145], [10.667, 0.91, 6.195], [5.378, 1.027, 0.127], [10.703, 1.475, 3.552], [7.639, 9.16, 9.691], [7.841, 1.593, 4.916], [0.237, 3.098, 8.17], [10.366, 9.802, 9.649], [8.474, 8.092, 1.205], [6.964, 5.218, 6.142]], "Ti": [[7.831, 8.851, 5.216], [0.088, 10.335, 7.851], [5.121, 10.453, 7.189], [4.072, 8.137, 9.655], [4.564, 10.667, 1.212], [0.029, 10.732, 4.613], [4.461, 4.979, 3.579], [5.41, 8.214, 3.009], [1.39, 6.236, 4.08]]}}, "run_times": ["melt and quench on the learned potential PET-MAD-S 1.6 (with VASP's single points, to correct its pressure), 6 runs (99 to 104 atoms): 6,904 to 10,964 s each on 4 vCPUs (AMD EPYC).", "r²SCAN+rVV10 relaxation in VASP, 6 runs (99 to 104 atoms): 438 to 1,363 s each on 16 vCPUs (AMD EPYC, Intel Xeon).", "r²SCAN response to a field in VASP, 4 runs (101 to 104 atoms): 1,141 to 1,822 s each on 16 vCPUs (AMD EPYC, Intel Xeon).", "r²SCAN+rVV10 force constants in VASP, 4 runs (101 to 104 atoms): 779 to 1,535 s each on 16 vCPUs (AMD EPYC, Intel Xeon).", "r²SCAN+rVV10 elastic constants in VASP, 6 runs (99 to 104 atoms): 1,010 to 2,900 s each on 16 vCPUs (AMD EPYC, Intel Xeon).", "HSE06 levels in VASP, 4 runs (101 to 104 atoms): 211 to 303 s each on 16 vCPUs (AMD EPYC, Intel Xeon).", "r²SCAN optical spectrum in VASP, 4 runs (101 to 104 atoms): 585 to 1,391 s each on 16 vCPUs (AMD EPYC, Intel Xeon)."]}